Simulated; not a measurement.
{"formula": "Sr3Al2Ge2", "space_group": "Immm", "property": "dilute substitutional solute", "of": {"solute": "Au"}, "method": {"name": "r²SCAN supercell, relaxed in a fixed cell and corrected for its strain", "program": "dft", "known_error": "In pure non-magnetic metals, plain r²SCAN missed 22 measured heats of solution by 0.13 eV on average and up to 0.5, 32 changes of volume by 0.6 Å³ and up to 3.8, with transition metals' the worst, and 18 bindings with a vacancy by 0.07 eV and up to 0.2, and all three heats at saturation were 0.3 to 0.7 eV too high; no compound was checked."}, "notes": ["One atom of Au took the place of one of Al or Ge or Sr in a supercell of 56 atoms that repeats every 9.7 Å, and the atoms were relaxed in the fixed cell. Each of four unlike sites was calculated.", "An element's sites are numbered in the order in which the structure lists them."], "values": {"replaces": "Al", "heat_of_solution_from_its_element_eV": -1.01, "chemical_potential_of_the_replaced_atom_for_that_heat_from_its_element_eV": -0.41, "heat_of_solution_at_saturation_eV": 0.12, "change_of_volume_Å3_per_solute_atom": 2.5}, "structure": {"cell": {"a": 4.234, "b": 4.87, "c": 19.234}, "sites": [["Sr", "2a", 0, 0, 0], ["Sr", "4j", 0.5, 0, 0.1844], ["Al", "4i", 0, 0, 0.4336], ["Ge", "4j", 0.5, 0, 0.3595]], "relaxed_in": "r²SCAN", "starting_structure": "a calculated one from the Materials Project"}, "ground_state": {"method": "r²SCAN", "program": "dft", "energy_above_hull_meV_per_atom": 0, "magnetic_order": "none"}, "notes_on_the_results": {"notes": ["Its heat of solution on Al is −1.01 eV, counted from fcc Au (space group Fm-3m), so dissolving it gives off heat. That is for the growth of the host that favours the solute most, with a chemical potential, counted from the element at 0 K, of −0.41 eV for Al, in equilibrium with solid Sr₂Ge from the Materials Project and solid SrGe from the Materials Project. The heat would be −0.83 eV on Ge, 0.26 eV on Sr2 and 0.68 eV on Sr1, in the growth that favours each. So those differences needn't be site preferences. The Au prefers the site of Al to that of Ge by 0.61 eV where the host is grown poorest in Al, the site of Al to that of Ge by 0.08 eV where it is poorest in Ge, and the site of Al to that of Ge by 0.80 eV where it is poorest in Sr. At saturation the heat on Al is 0.12 eV, with chemical potentials, counted from the elements at 0 K, of −1.13 eV for Au and −0.41 eV for Al, in equilibrium with solid SrGe from the Materials Project and solid SrAuAl from Alexandria. That heat depends on how stable solid SrAuAl really is, for which only a predicted structure was used. The higher the heat at saturation, the less dissolves.", "With the Au on Al, relaxing moves the nearest atoms: 2 Ge by 0.08 Å outwards; 1 Al by under 0.01 Å. The Au ends 0.09 Å off the site, and as nearest neighbours has 1 Al at 2.47 Å and 2 Ge at 2.68 Å. By the cell's stress and the host's bulk modulus, each atom of Au would swell the crystal by 2.5 Å³, or 9% of a mean atom's volume. This state has no moments, and no run started with one on the solute.", "On Ge the Au would change the volume by +7.5 Å³, and has 2 Al at 2.53 Å. On Sr2 it would change the volume by −4.3 Å³, ends 1.41 Å off the site, and has 2 Al at 2.58 Å, 2 Ge at 2.83 Å and 1 Sr at 2.96 Å. On Sr1 it would change the volume by −2.8 Å³, ends 1.59 Å off the site, and has 4 Al at 2.70 Å and 1 Sr at 2.86 Å.", "No site between the atoms was calculated. Each cell was relaxed again after the Au had been pushed 0.3 Å off its place, so that no symmetry could hold it. That lowered the cell's energy by 0.22 eV for the lone Au on Sr2 and 1.52 eV for the lone Au on Sr1, and the results above are for those forms. A lower form may still have been missed. Zero-point motion and the entropy of vibrations are left out."]}, "run_times": {"this_property": ["Choice of a supercell: 3 s on 16 vCPUs (AMD EPYC).", "r²SCAN single point, 9 runs: from 26 s (7 atoms, 864 k-points) to 3.5 min (56 atoms, 108 k-points) on 16 vCPUs (AMD EPYC), summing to 15 min.", "r²SCAN relaxation in a fixed cell, 14 runs (56 atoms, 16 k-points): from 26 s (4 steps) to 1.9 min (6 steps) on 16 vCPUs (AMD EPYC), summing to 16 min.", "Together these used 8.1 vCPU-hours.", "Its runs, timed or not, include those on the perfect crystal, but not any shared ones behind its elements' energies and its competing phases."]}}